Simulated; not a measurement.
{"formula": "KH3Se2O6", "space_group": "Pbcn", "property": "relaxed structure and ground state", "method": {"name": "optB88-vdW", "program": "VASP 6.6.1", "in_general": "The crystal is relaxed with density functional theory in VASP, a plane-wave PAW code, using optB88-vdW, a nonlocal van der Waals functional, with spin. DFT starts from a learned potential's guess (PET-MAD or PET-OMat) where that lies near the starting structure, and from the starting structure too where the guess goes far. A few collinear magnetic orders are tried wherever a moment survives, and the relaxation keeps the starting symmetry unless such an order lowers it. All this is at 0 K, for perfectly ordered crystals, without zero-point energy, spin–orbit coupling or a Hubbard U. VASP gives the energies, forces and stresses, and our own optimiser moves the atoms and the cell, with the stress corrected for the finite cutoff.", "caveats": ["In the real crystal, the H of each of the shortest hydrogen bonds lies in one of two places at random. Here it lies midway between them."]}, "structure": {"cell": {"a": 15.995, "b": 6.177, "c": 6.313}, "sites": [["K", "4c", 0, 0.182, 0.25], ["H", "4c", 0, 0.6164, 0.25], ["H", "8d", 0.1754, 0.0653, 0.5369], ["Se", "8d", 0.1512, 0.3191, 0.8012], ["O", "8d", 0.0646, 0.3943, 0.6461], ["O", "8d", 0.111, 0.1071, 0.9363], ["O", "8d", 0.2117, 0.186, 0.5984]], "relaxed_in": "optB88-vdW", "starting_structure": "a calculated one from the Materials Project", "before_relaxation": {"space_group": "Pbcn", "cell": {"a": 16.252, "b": 6.403, "c": 6.478}, "sites": [["K", "4c", 0, 0.1886, 0.25], ["H", "4c", 0, 0.6233, 0.25], ["H", "8d", 0.172, 0.0585, 0.531], ["Se", "8d", 0.1502, 0.308, 0.7908], ["O", "8d", 0.0634, 0.3866, 0.6491], ["O", "8d", 0.1112, 0.1091, 0.9328], ["O", "8d", 0.2069, 0.1785, 0.5914]]}}, "values": {"volume_Å3_per_atom": 13.0, "density_g_per_cm3": 3.15, "formation_energy_eV_per_atom": -1.126, "band_gap_eV": 4.37, "least_direct_gap_eV": 4.37, "magnetic_order": "none"}, "notes_on_the_results": {"notes": ["Relaxed KH₃Se₂O₆: space group Pbcn, 48 atoms in the primitive cell, 13.00 Å³ per atom, 3.15 g/cm³", "Neighbours: K has 8 O at 2.70 to 3.01 Å. H1 has 2 O at 1.23 Å (174° apart). H2 has 1 O at 1.02 Å, and faces 1 O at 1.61 Å (O–H···O 174°). Se has 3 O (1 at 1.69, 1 at 1.76 and 1 at 1.80 Å) [SeO₃ trigonal pyramid]. O1 has 1 H at 1.23 Å, 1 Se at 1.76 Å and 2 K at 2.89 and 3.01 Å. O2 has 1 H at 1.61 Å on another atom, 1 Se at 1.69 Å and 2 K at 2.70 and 2.78 Å. O3 has 1 H at 1.02 Å and 1 Se at 1.80 Å. The shortest K–K distance is 3.88 Å.", "The strongest bonds, judged by their lengths, form layers, and the shortest contact between those is Se–O at 2.89 Å.", "Formation energy: −1.126 eV per atom, from bcc K (space group Im-3m), H₂ molecules, trigonal Se (space group P3_121) and O₂ molecules.", "Magnetism: no moments survive from a start with parallel spins.", "Band gap (optB88-vdW): 4.37 eV, direct, at Γ."]}, "run_times": {"this_calculation": ["The learned potential PET-MAD, first guess at the structure, which DFT may not use (48 atoms): 16 s on 4 vCPUs (AMD EPYC).", "VASP, optB88-vdW single point (48 atoms, 8 k-points, spin-polarised, light settings): 4.0 min on 32 vCPUs (AMD EPYC).", "The learned potential PET-OMat, finite-difference Hessian to precondition DFT's relaxation, 2 runs (48 atoms): 11 to 12 s each on 4 vCPUs (AMD EPYC).", "VASP, optB88-vdW relaxation, 2 runs (48 atoms): 9.4 min (8 k-points, 5 steps) and 11 min (32 k-points, 3 steps) on 32 vCPUs.", "VASP, optB88-vdW single point with band energies (48 atoms, 18 k-points, bands at 40 k-points): 7.1 min on 32 vCPUs (Intel Xeon).", "Together these used 17 vCPU-hours."]}}